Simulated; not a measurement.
{"material": "amorphous La₉₀Zr₁₀ oxide", "nominal_atomic_percent": {"La": 35.29, "O": 60.78, "Zr": 3.92}, "how_its_cells_were_made": "The learned potential PET-MAD-S 1.6 cooled 6 melts of about 102 atoms (starting temperature 3600 to 4200 K) at 80 to 830 K/ps, with its pressure corrected to DFT's, to 45% of their starting temperature, and then to 300 K in a few ps. VASP, in r²SCAN+rVV10 without spin, then relaxed each glass's atoms and volume at 0 K. Springs kept the hot anions from pairing. So fast a quench leaves more disorder than a real glass has, and the composition may really crystallise or unmix.", "cell": "Number 5 of 6. One cell's values scatter about the glass's.", "atoms_in_the_cell": {"La": 36, "O": 62, "Zr": 4}, "structure": {"method": "A learned potential's quench, last relaxed in r²SCAN+rVV10 by our DFT code.", "cubic_cell_side_angstrom": 12.064, "positions_angstrom": {"La": [[5.72, 7.0, 4.77], [5.71, 4.03, 11.66], [4.13, 9.7, 7.83], [9.06, 0.76, 3.19], [0.05, 3.63, 4.63], [2.73, 5.01, 1.57], [5.55, 2.96, 7.64], [6.77, 3.66, 3.05], [12.05, 10.45, 2.54], [0.18, 7.25, 4.69], [11.99, 7.53, 1.01], [0.2, 9.42, 8.36], [2.67, 3.57, 9.93], [12.03, 1.37, 9.2], [2.83, 6.5, 7.16], [7.56, 1.22, 0.15], [8.28, 11.52, 8.18], [4.58, 0.34, 10.23], [10.11, 10.98, 11.23], [5.18, 10.55, 1.53], [8.74, 9.59, 2.14], [5.84, 0.05, 4.85], [8.87, 2.61, 6.12], [9.24, 6.21, 3.05], [2.7, 1.28, 1.61], [8.87, 9.17, 5.53], [10.11, 3.95, 0.42], [8.7, 3.0, 9.32], [3.01, 9.72, 4.31], [3.43, 3.83, 4.8], [11.5, 11.99, 5.83], [6.21, 6.3, 8.54], [5.86, 7.22, 1.3], [11.7, 5.23, 8.76], [9.34, 7.46, 10.6], [2.91, 7.59, 10.85]], "O": [[9.03, 0.85, 10.3], [10.57, 8.22, 3.04], [7.27, 8.96, 0.59], [1.96, 1.06, 10.53], [4.69, 5.19, 6.37], [4.32, 5.98, 0.1], [3.65, 1.68, 8.34], [10.3, 10.24, 7.13], [7.08, 11.34, 2.89], [11.53, 5.41, 3.16], [3.99, 11.73, 3.13], [9.26, 5.93, 8.71], [6.06, 2.04, 10.33], [1.07, 11.19, 4.29], [4.79, 8.87, 11.7], [9.46, 11.78, 1.18], [1.32, 8.51, 3.1], [8.51, 9.74, 10.0], [10.13, 10.86, 4.09], [7.33, 5.43, 1.68], [8.11, 3.64, 11.37], [6.94, 7.4, 10.4], [0.86, 11.96, 0.97], [10.83, 3.53, 10.27], [10.29, 9.04, 0.33], [7.37, 1.83, 4.49], [2.0, 3.2, 2.91], [10.6, 1.82, 4.65], [4.76, 8.58, 2.97], [4.49, 1.97, 5.7], [7.54, 4.3, 7.51], [7.38, 7.22, 6.6], [0.0, 11.14, 10.09], [5.88, 2.4, 1.33], [7.33, 1.49, 7.6], [1.67, 2.2, 5.6], [3.54, 11.66, 0.13], [3.78, 11.32, 6.13], [4.74, 5.18, 3.26], [11.47, 7.67, 9.56], [10.17, 1.17, 7.56], [1.41, 6.07, 0.1], [1.94, 5.83, 9.2], [1.32, 8.3, 6.6], [4.91, 4.48, 9.4], [1.38, 9.22, 0.06], [4.28, 7.6, 8.77], [2.56, 9.98, 9.61], [7.29, 10.75, 6.18], [0.97, 3.27, 8.5], [6.35, 11.37, 11.65], [10.1, 7.14, 5.7], [8.84, 2.71, 1.93], [5.85, 10.57, 9.1], [10.54, 4.4, 6.66], [4.18, 8.26, 5.9], [10.07, 6.17, 0.46], [3.28, 3.23, 0.19], [7.67, 7.91, 3.59], [8.28, 4.87, 4.8], [1.63, 5.36, 5.38], [1.14, 12.04, 7.48]], "Zr": [[1.71, 11.05, 11.29], [8.93, 5.79, 6.65], [6.52, 9.44, 10.73], [2.76, 0.95, 6.68]]}}, "density": {"method": "The volume that VASP's r²SCAN+rVV10 gave after the learned potential's quench.", "known_error": "It was 4% from the measured density (root mean square) in 45 oxide glasses and dense films.", "g_per_cm3": 6.01}, "thermal_conductivity": {"method": "Calculated by the harmonic theory of Allen and Feldman, in r²SCAN+rVV10 without spin, by our plane-wave PAW DFT code. That relaxed the cell's atoms again at its volume, to 0.003 eV/Å, and found its force constants by perturbation theory, at 500 eV and Γ. They were interpolated to 4×4×4 wavevectors, with the long-ranged forces of the Born charges. A mode's diffusivity sums its couplings to the others by the heat flux, and we gave that sum's delta function a Gaussian's standard deviation of 0.78 meV, which is four spacings of the lower half of the modes. The modes have Bose–Einstein statistics, and the structure is frozen at every temperature. Anharmonicity, the long free paths of sound waves, any electrons' heat and a film's interfaces are left out.", "known_error": "It usually reads low, and it failed its check on films. For about 55 bulk oxide glasses at room temperature, it gave a median 0.8 of the measured value, and 0.65 to 1.1 for eight in ten. About a quarter of those were measured as diffusivities, which we multiplied by our own heat capacities. For 19 oxide and nitride films the median was 0.8 too, but that range was 0.5 to 1.6, and it predicted the changes between one laboratory's films no better than assuming none. In–Zn and In–Ga–Zn oxides read 0.45 to 0.75, and no oxide of Hf or Zr could be checked. Other temperatures are nearly unchecked, and the cold values can be much lower still, as Si₃N₄'s was at 100 K.", "at_300_k_w_per_m_k": 0.667, "along_x_y_and_z_at_300_k_w_per_m_k": [0.651, 0.661, 0.688], "by_temperature_w_per_m_k": {"100 K": 0.409, "150 K": 0.525, "200 K": 0.595, "250 K": 0.639, "300 K": 0.667, "400 K": 0.699, "500 K": 0.715, "600 K": 0.724}}, "dielectric_response": {"method": "Perturbation theory in r²SCAN+rVV10 by our DFT code, on a shifted 2×2×2 mesh, with the ions' part from the harmonic modes at Γ. One soft mode can dominate that part in a cell.", "known_error": "These weren't themselves checked against measurements. In 356 oxide cells both constants were a median 2% above those of a method in VASP, whose static constant erred by about 25% against measured oxides. That one was 1.6 to 1.8 times too high for five of nine films with much La or Zr, and only 0.4 to 0.6 of the four highest measured constants, those of Nb₂O₅, SrTa₂O₆, LaLuO₃ and a bismuth borate.", "electronic_dielectric_constant": 4.25, "static_dielectric_constant": 24.7, "mean_born_charges_e": {"La": 4.04, "O": -2.67, "Zr": 5.01}}, "notes_on_the_results": {"remarks": ["2 of the 6 melts showed Bragg peaks at first, and ended amorphous only when cooled again, faster."]}, "run_times": ["r²SCAN+rVV10 relaxation, perturbation theory with a field and Allen–Feldman sums in our DFT code (102 atoms): 767 s on 16 vCPUs (AMD EPYC)."]}